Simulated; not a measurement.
{"property": "adsorption energy", "adsorbate": "AlMe2Cl", "adsorbate_name": "chlorodimethylaluminium", "adsorbate_formula": "C2H6AlCl", "surface": "bare tetragonal W₂N(001), of the β-Mo₂N type", "series": ["Adsorption of the methylaluminium chlorides on bare tetragonal W₂N(001), of the β-Mo₂N type, changing the number of Cl", "Adsorption of compounds of Al on bare tetragonal W₂N(001), of the β-Mo₂N type, changing the ligands", "Adsorption of AlMe2Cl on the bare (100) faces of cubic nitrides and carbides, changing the compound"], "definition": "The energy of the slab with one adsorbate, less those of the relaxed clean slab and the free adsorbate, so that a negative one means binding. It has no zero-point, thermal or spin–orbit term.", "method": "Plane-wave PAW DFT, with a dipole correction and Gaussian smearing of 0.2 eV, extrapolated to none. r²SCAN+rVV10 relaxed the slabs at a cutoff of 570 eV with a shifted 2×2 mesh, and their energies are single points with a Γ-centred 3×3 mesh. rev-vdW-DF2 and vdW-DF2 each relaxed the lowest structure and its references again, with no search of its own (so a looser form may be lower in it) and with the slab scaled to its own lattice, at 510 eV (570 for vdW-DF2). The free adsorbate is in a box, at Γ with 0.01 eV of smearing, relaxed from a conformer that the learned potential OrbMol chose. The DFT code's cutoffs are the middle of a smooth edge, and its single points have its search for lower electronic states. The slab's runs have no spin.", "slab": "The slab was cut from the bulk crystal, with 4 atomic layers. The lowest 2 are held at the bulk's places. The best arrangements from annealing with the learned potential PET-MAD-S were at most 0.01 eV lower in DFT. Its cell has 64 W and 32 N, and one adsorbate on one side, which is 0.68 per nm².", "search": "The learned potential PET-MAD with D3 and another learned potential proposed poses from 240 starts and 48 further moves. DFT took a few steps in 10 trials, and went on to relax 4. The search was for the whole molecule, and didn't look for its reactions, whose products may lie much lower. Starts were put in contact, so a barrier may lie between the gas and a structure here.", "known_errors": "Against 5 measured energies of small molecules on RuO₂, IrO₂ and TiN, r²SCAN+rVV10 failed our check. It missed them by 0.47 eV on average (41% of their mean), mostly binding too strongly. The other methods' errors in the energies were 31% in rev-vdW-DF2, 17% in vdW-DF2 and 36% in RPBE. None of those adsorbates had Al or Cl. Against the RPA on its own structures, on Cu, Ru, Mo and TiN, r²SCAN+rVV10 bound molecules more strongly by 0.42 eV on average (44%, in 38 cases), and atoms and radicals by 0.45 eV (12%, in 17). rev-vdW-DF2 did so by 21% and 13%. In 70 random cases, two searches that were at least as thorough as this one differed by over 0.05 eV in five (by up to 1.2 eV, or about 50%), and in a sixth only one of them found a minimum with the molecule whole. So a lower structure is missed in a few per cent or more. In 25 cases, 1.3 to 2 times the area moved the energy by 0.02 eV on average (1%), and 0.19 at most. On ten metallic faces two more held layers moved CO's and O's energies by 0.06 eV on average (2%), and by 0.13 at most.", "notes": ["This ordered crystal is a model of the cubic phase, whose N atoms are disordered.", "The energies count from a single molecule, but its vapour can be largely dimers or larger clusters, from which it would bind less strongly.", "The energies here count from a higher, metastable form."], "adsorption_energy_eV": {"r²SCAN+rVV10": -3.21, "rev-vdW-DF2": -2.78, "vdW-DF2": null}, "why_null": {"vdW-DF2": "It didn't keep this form in that functional. It is split into CH3AlCl (bonded to the surface's W) and CH3 (bonded to the surface's W). Within the adsorbate 1 Al–C bond opened."}, "agreement": "The 2 functionals agree on the sign. They span 0.43 eV, or 13% of r²SCAN+rVV10's value.", "the_same_from_half_of_[AlMe2Cl]2_eV": {"r²SCAN+rVV10": -2.49, "rev-vdW-DF2": -2.13, "vdW-DF2": null}, "log10_of_the_desorption_rate_per_s": {"about": "Only an estimate, which takes the binding energy for the barrier. Its prefactor of 1e16 per second is assumed, and could be off by two or three powers of ten. Each 0.1 eV of error in the energy is about another, and r²SCAN+rVV10 mostly binds too strongly, so the true rate is probably higher, and may lie outside the range. A reaction may come first.", "150 °C": {"r²SCAN+rVV10": -22, "range_over_the_functionals": [-22, -17]}, "300 °C": {"r²SCAN+rVV10": -12, "range_over_the_functionals": [-12, -8]}}, "in_r²SCAN+rVV10": {"geometry": {"about": "A bond here is a distance within 0.4 Å of the sum of two covalent radii, or 0.3 Å with H.", "binding": "Its Al is bonded to 4 W of the surface; its Cl is bonded to 1 W of the surface; 2 of its C are each bonded to 1 W of the surface.", "bonds_to_the_surface": {"adsorbate Al (which had bonds to 2 C and 1 Cl) to surface W (which had 3 N among its neighbours)": {"ang": [2.58, 2.67], "bond_index_ICOBI": [0.31, 0.47]}, "adsorbate Al (which had bonds to 2 C and 1 Cl) to surface W (which had 2 N among its neighbours)": {"ang": [2.65, 2.78], "bond_index_ICOBI": [0.26, 0.23]}, "adsorbate Cl (which had bonds to 1 Al) to surface W (which had 2 N among its neighbours)": {"ang": [2.54], "bond_index_ICOBI": [0.37]}, "adsorbate C (which had bonds to 1 Al and 3 H) to surface W (which had 3 N among its neighbours)": {"ang": [2.3], "bond_index_ICOBI": [0.51]}, "adsorbate C (which had bonds to 1 Al and 3 H) to surface W (which had 2 N among its neighbours)": {"ang": [2.31], "bond_index_ICOBI": [0.5]}}, "height_of_its_lowest_Al_over_the_outermost_N_and_W_ang": 1.52, "its_most_changed_bonds_free_and_adsorbed_ang": {"Al–C": [[1.937, 2.271], [1.937, 2.255]], "Al–Cl": [[2.112, 2.392]], "C–H": [[1.091, 1.117], [1.091, 1.11], [1.094, 1.092], [1.093, 1.091]]}, "angles_free_and_adsorbed_deg": {"at its bonded Al": [[116.4, 116.5, 127.1], [85.3, 86.1, 142.1]]}, "largest_move_in_the_slab_but_for_H_ang": {"N": 0.13}, "shortest_distance_to_its_periodic_images_ang": 6.9}, "parts_of_the_energy_eV": {"straining_the_slab": 0.46, "straining_the_adsorbate": 4.39, "joining_the_two_in_those_shapes": -8.06}, "rVV10's_term_within_the_whole_eV": -0.64, "bader_charges_e": {"net_on_the_adsorbate's_atoms": 0.0, "at_its_closest_bonds_before_and_after": {"adsorbate Cl (which had bonds to 1 Al)": [-0.85, -0.77], "surface W (which had 3 N among its neighbours)": [1.0, 0.84], "adsorbate C (which had bonds to 1 Al and 3 H)": [-0.77, -0.58], "adsorbate Al (which had bonds to 2 C and 1 Cl)": [2.36, 2.02]}}, "dipole_of_the_free_adsorbate_debye": 2.09, "work_function_clean_and_covered_eV": [3.88, 3.83], "d_band_centre_of_the_clean_site_from_the_fermi_level_eV": {"W": -0.34}, "other_relaxed_structures": [{"binding": "Its Al is bonded to 4 W of the surface; 2 of its C are each bonded to 1 W of the surface; its Cl is bonded to 1 W of the surface.", "closest_bonds": ["adsorbate Al (which had bonds to 2 C and 1 Cl) to surface W (which had 3 N among its neighbours), 2.56 Å", "adsorbate Al (which had bonds to 2 C and 1 Cl) to surface W (which had 2 N among its neighbours), 2.60 Å"], "energy_from_the_same_zero_eV": -3.2}, {"binding": "Its Al is bonded to 4 W of the surface; 2 of its C are each bonded to 1 W of the surface; its Cl is bonded to 1 W of the surface; 1 of its H is bonded to 1 W of the surface.", "closest_bonds": ["adsorbate Al (which had bonds to 2 C and 1 Cl) to surface W (which had 2 N among its neighbours), 2.60 Å", "adsorbate Al (which had bonds to 2 C and 1 Cl) to surface W (which had 3 N among its neighbours), 2.68 Å"], "energy_from_the_same_zero_eV": -3.15}], "structure": {"about": "In Å, from the slab's nearest atom, with z along the outward normal.", "cell_ang": [[12.103, 0.0, 0.0], [0.0, 12.103, 0.0], [0.0, 0.0, 27.0]], "adsorbate": ["Al 1.40 -1.48 1.58", "C -0.10 0.04 2.30", "H -1.15 -0.17 2.50", "H 0.12 1.08 2.52", "H 0.42 -0.48 3.12", "C -0.11 -3.05 2.23", "H 0.52 -2.63 3.05", "H 0.04 -4.12 2.39", "H -1.13 -2.77 2.52", "Cl 3.04 0.03 2.43"], "nearest_atoms_of_the_slab": ["W 0.00 0.00 0.00", "W -0.04 -2.97 -0.08", "W 2.99 0.04 -0.11", "W 2.92 -2.96 -0.04", "N 1.47 -4.58 0.12", "N -1.64 -1.48 0.09", "N 1.46 1.63 0.11", "N 4.55 -1.49 0.11", "W -0.07 -6.09 -0.09", "W -3.17 -3.04 -0.08", "W -3.10 0.02 -0.19", "W -0.04 3.09 -0.19", "W 1.45 -1.46 -1.83"]}}, "as_the_other_functionals_relaxed_it": {"rev-vdW-DF2": {"lattice_longer_by_percent": 0.4, "bond_from_its_Al_to_W_ang": 2.6}}, "orbital_levels_from_the_vacuum_eV": {"about": "An empty level within 1.2 eV of the vacuum is left out.", "r²SCAN+rVV10": {"free_adsorbate": {"highest_filled": -6.88}}}, "runs_below": "They are those on the slab with its adsorbate, and any that ran out of memory. The references' had like inputs, and are left out with their warnings. The first steps were stopped after six on purpose, which the DFT code can call a failure.", "run_times": ["relaxations with a learned potential, and not DFT (106 atoms): 42 s on one shared H100.", "search for poses with the learned potential PET-MAD-S 1.6.0 and D3 (106 atoms): 966 s on 16 vCPUs (Intel Xeon).", "r²SCAN+rVV10 first steps from several poses in the DFT code, 3 runs (106 atoms): 860 to 1,741 s each on 8 vCPUs (AMD EPYC, Intel Xeon).", "r²SCAN+rVV10 relaxation, 4 runs (106 atoms): 424 to 1,412 s each on 8 vCPUs (AMD EPYC, Intel Xeon).", "r²SCAN+rVV10 single point, 4 runs (106 atoms): 320 to 733 s each on 16 vCPUs (AMD EPYC, Intel Xeon).", "rev-vdW-DF2 relaxation (106 atoms): 243 s on 8 vCPUs (AMD EPYC).", "rev-vdW-DF2 single point (106 atoms): 292 s on 16 vCPUs (Intel Xeon).", "vdW-DF2 relaxation (106 atoms): 912 s on 8 vCPUs (AMD EPYC).", "vdW-DF2 single point (106 atoms): 157 s on 16 vCPUs (Intel Xeon).", "run in the DFT code that needed more memory: 62 s on 8 vCPUs (AMD EPYC)."]}